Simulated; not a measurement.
{"formula": "BiNiO3", "space_group": "P-1", "property": "surface energy and band edges", "of": {"face": "(1 0 0)", "terminations": ["2 O, with O at 0.38 Å beneath it as cut", "O, with O at 0.27 Å and O at 0.39 Å beneath it as cut"]}, "method": {"name": "r²SCAN+U (U = 2.4 eV on Ni) on a slab", "program": "dft"}, "notes": ["The slab's two sides differ, so its energy and stress are their means, and any pair of numbers is in the order of the terminations.", "With a U, the d or f electrons at a face may have several states, and no other was sought.", "The slab is bare and stoichiometric. A learned potential (PET-OMat) chose its cut.", "The values leave out spin–orbit coupling.", "The remaining notes are on the crystal's structure and ground state.", "The measured crystal that matches it was made under high pressure, and may be only metastable at normal pressure.", "In our tests on oxides of divalent Mn or Ni, the gap in r²SCAN with a U was mostly too narrow, by up to 1.8 eV.", "r²SCAN+U can choose the wrong magnetic order, or give one to a crystal that really has none."], "caution": "Some of these results are doubtful; see the notes after them.", "values": {"mean_surface_energy_J_per_m2": null, "ionisation_energy_eV": null, "electron_affinity_eV": null}, "structure": {"cell": {"a": 5.403, "b": 5.666, "c": 7.735, "alpha": 87.88, "beta": 90.05, "gamma": 88.28}, "sites": [["Bi", "2i", 0.0087, 0.445, 0.2311], ["Bi", "2i", 0.4891, 0.9406, 0.2774], ["Ni", "1a", 0, 0, 0], ["Ni", "1b", 0, 0, 0.5], ["Ni", "1e", 0.5, 0.5, 0], ["Ni", "1h", 0.5, 0.5, 0.5], ["O", "2i", 0.1434, 0.965, 0.7494], ["O", "2i", 0.1658, 0.6719, 0.0306], ["O", "2i", 0.2152, 0.7302, 0.4128], ["O", "2i", 0.3169, 0.1658, 0.086], ["O", "2i", 0.3281, 0.1874, 0.4566], ["O", "2i", 0.3933, 0.422, 0.7589]], "relaxed_in": "r²SCAN+U (U = 2.4 eV on Ni)", "starting_structure": "a measured one from the Crystallography Open Database", "slab": {"atoms": 60, "thickness_A": 16.2, "surface_cell": {"a": 5.67, "b": 7.74, "gamma": 87.9}}}, "ground_state": {"method": "r²SCAN+U", "program": "dft", "energy_above_hull_meV_per_atom": 26, "magnetic_order": "ferrimagnetic"}, "notes_on_the_results": {"notes": ["As cut, the slab has an electric field inside, from a polar cut or from charge that passes between its sides, and it wasn't relaxed. Another termination of this face needn't have one. Such a field tilts a slab's levels, and makes its energy depend on its thickness. So its figures are unreliable, and none is given as a value.", "The cut breaks 9.1 Bi–O (2.08 to 2.55 Å) and 9.1 Ni–O (2.04 to 2.11 Å) bonds per nm², besides 2.3 Bi–O (2.79 Å) contacts, for the two new faces together.", "The remaining notes are on the crystal's structure and ground state.", "Its opposed Ni moments are equal, as in an antiferromagnet, and it counts as ferrimagnetic only because no symmetry relates their sites."], "on_the_method": {"known_error": "None applies, since it gives no value."}}, "run_times": {"this_property": ["The learned potential PET-OMat, first guess at the structure, which DFT may not use (20 atoms): 13 s on 4 vCPUs (AMD EPYC).", "The learned potential PET-OMat, screening and relaxations of candidate slabs, 6 runs: from 71 s (at most 96 atoms, 1 face) to 5.7 min (at most 96 atoms, 14 faces) on 16 vCPUs, summing to 15 min.", "r²SCAN+U single point, 17 runs (spin-polarised): from 37 s (20 atoms, 140 k-points) to 19 min (60 atoms, 30 k-points, cell with vacuum) on 16 vCPUs, summing to 98 min.", "r²SCAN+U single point, 11 runs (spin-polarised): from 3.6 min (20 atoms, 840 k-points) to 3.9 h (120 atoms, 35 k-points, cell with vacuum) on 32 vCPUs, summing to 10 h.", "r²SCAN+U relaxation in a fixed cell, 5 runs (spin-polarised, cell with vacuum): from 9.8 min (40 atoms, 20 k-points, 7 steps) to 71 min (80 atoms, 9 k-points, 21 steps) on 16 vCPUs (AMD EPYC), summing to 3.1 h.", "r²SCAN+U relaxation in a fixed cell, 3 runs (120 atoms, 9 k-points, spin-polarised, cell with vacuum): from 32 min (7 steps) to 58 min (13 steps) on 32 vCPUs (AMD EPYC), summing to 2.1 h.", "r²SCAN+U single point with band energies, 3 runs (spin-polarised): from 32 s (20 atoms, 32 k-points, bands at 1 k-point) to 21 min (60 atoms, 30 k-points, bands at 38 k-points, cell with vacuum) on 16 vCPUs, summing to 23 min.", "r²SCAN+U single point with band energies, 3 runs (120 atoms, 12 k-points, bands at 17 k-points, spin-polarised, cell with vacuum): 12 to 19 min each on 32 vCPUs, summing to 43 min.", "HSE06 single point with band energies (20 atoms, 32 k-points, bands at 4 k-points, spin-polarised): 5.0 min on 16 vCPUs (AMD EPYC).", "HSE06 single point (40 atoms, 9 k-points, spin-polarised, cell with vacuum): 32 min on 16 vCPUs (AMD EPYC).", "HSE06 single point (80 atoms, 6 k-points, spin-polarised, cell with vacuum): 3.6 h on 32 vCPUs (AMD EPYC).", "r²SCAN+U single point, with its SCF unconverged, 2 runs (spin-polarised, cell with vacuum): 40 min (120 atoms, 12 k-points) and 51 min (60 atoms, 70 k-points) on 32 vCPUs (AMD EPYC).", "r²SCAN+U single point, out of memory (60 atoms, 70 k-points, spin-polarised, cell with vacuum): 8 s on 32 vCPUs (AMD EPYC).", "HSE06 single point, unfinished, 2 runs (80 atoms, 6 k-points, spin-polarised, cell with vacuum): 5.0 h each on 32 vCPUs (AMD EPYC).", "Together these used 1001 vCPU-hours.", "These runs were for 7 cuts of its faces together."]}}